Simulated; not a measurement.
{"formula": "Ba3Ag3Ga8", "space_group": "Immm", "property": "Bader charges", "method": {"name": "r²SCAN, with Bader's analysis of the density", "program": "our DFT code", "known_error": "In our tests on over 100 crystals, our DFT code's and VASP's mean charges of an element differed by 0.01 e in the median, and by about 0.3 e at most, in perchlorates, where our DFT code's match a calculation with all the electrons."}, "notes": ["Sites are numbered by element in the order of the structure's list, and are given only where an element's atoms differ by 0.05 e or more.", "A Bader charge is not an oxidation state: in a salt it's usually smaller, and in an alloy it also counts how the atoms share the space.", "Our own script averages the atoms' charges, and gives any maximum of the density on a bond between two like atoms of a non-metal or metalloid to those atoms.", "Electrons between the atoms, as in an electride, count as an atom's unless the density has a maximum there."], "values": {"mean_charges_e": {"Ba": 1.18, "Ag": -0.33, "Ga": -0.32}, "charges_of_unlike_sites_e": {"Ga1": -0.28, "Ga2": -0.36}, "mean_basin_volumes_Å3": {"Ba": 25.4, "Ag": 23.5, "Ga": 21.8}}, "structure": {"cell": {"a": 4.59, "b": 10.146, "c": 13.774}, "sites": [["Ba", "2a", 0, 0, 0], ["Ba", "4i", 0, 0, 0.3075], ["Ag", "2d", 0.5, 0, 0.5], ["Ag", "4h", 0, 0.2173, 0.5], ["Ga", "8l", 0, 0.2722, 0.1433], ["Ga", "8l", 0, 0.3631, 0.3342]], "relaxed_in": "r²SCAN", "starting_structure": "a calculated one from the Alexandria database"}, "ground_state": {"method": "r²SCAN", "program": "our DFT code", "energy_above_hull_meV_per_atom": 83, "magnetic_order": "none"}, "run_times": {"this_property": ["Our DFT code, r²SCAN single point with Bader charges (14 atoms, 288 k-points): 19 s on 16 vCPUs (Intel Xeon)."]}}